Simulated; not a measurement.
{"formula": "Sn", "space_group": "Fd-3m", "property": "a first look at the mean thermal expansion and, from orthorhombic up, each axis's", "method": {"name": "quasi-harmonic phonons in a learned potential, starting from the crystal as relaxed in r²SCAN", "program": "the learned potential PET-MAD", "settings": {"potential": "PET-MAD"}, "run_in": "PET-MAD", "by_quantity": ["bulk modulus: PET-MAD, Reuss's bound at 300 K, on a structure that the potential relaxed and DFT didn't", "Grüneisen parameter, linear thermal expansion: PET-MAD, quasi-harmonic to first order, on a structure that the potential relaxed and DFT didn't, at 300 K", "heat capacity: PET-MAD, quasi-harmonic to first order, at constant pressure, on a structure that the potential relaxed and DFT didn't, at 300 K", "mean linear thermal expansion: PET-MAD, quasi-harmonic to first order, on a structure that the potential relaxed and DFT didn't"], "in_general": "The potential, not DFT, relaxes the crystal, whose phonons are calculated with it pulled and pushed. Grüneisen's relation gives the expansion, at the volume of 0 K. A potential's phonons can change erratically with strain. Which axis expands most is often wrong. The potential gives the forces and stresses. Our own scripts relax the crystal and take its compliance and force constants by finite differences, phonopy interpolates those, and the scripts sum over the modes.", "caveats": ["This first-order formula was chosen here over the full quasi-harmonic one because it matched measured expansions better, and this crystal may have been among those compared."]}, "structure": {"origin_choice": 2, "cell": {"a": 6.566}, "sites": [["Sn", "8a", 0.125, 0.125, 0.125]], "relaxed_in": "r²SCAN", "starting_structure": "a measured one from the Crystallography Open Database"}, "values": {"mean_linear_thermal_expansion_at_300_K_by_a_learned_potential_in_10⁻⁶/K": 4.3, "mean_linear_thermal_expansion_from_300_to_1000_K_by_a_learned_potential_in_10⁻⁶/K": 4.6, "mean_Grüneisen_parameter_at_300_K_by_a_learned_potential": 0.44, "thermal_pressure_coefficient_at_300_K_by_a_learned_potential_in_MPa/K": 0.49, "Reuss_bulk_modulus_at_300_K_by_a_learned_potential_in_GPa": "37.7 (and 38.4 at 0 K without vibrations)", "heat_capacity_at_constant_pressure_at_300_K_by_a_learned_potential_in_J/(K·mol_of_atoms)": 24.2, "thermal_expansion_along_a_at_300_K_by_a_learned_potential_in_10⁻⁶/K": 4.3, "thermal_expansion_along_b_at_300_K_by_a_learned_potential_in_10⁻⁶/K": 4.3, "thermal_expansion_along_c_at_300_K_by_a_learned_potential_in_10⁻⁶/K": 4.3}, "notes_on_the_results": {"notes": ["Thermal expansion, quasi-harmonic to first order, in the learned potential PET-MAD, which learned r²SCAN. The potential itself relaxed the crystal, to 35.58 Å³ per atom, and every value here is for that structure, which DFT didn't relax. The phonons are on a dense mesh, with the crystal pulled and pushed a little. It leaves out electrons, spins, defects, melting and other changes of phase, and any anharmonicity beyond the modes' shift with strain.", "At 300 K the mean linear coefficient is 4.3 × 10⁻⁶/K. The mean coefficient is 1.7 at 100 K, 3.8 at 200 K, 4.5 at 400 K, 4.6 at 500 K, 4.6 at 700 K, 4.7 at 1000 K and 4.7 at 1300 K, and averages 4.6 from 300 to 1000 K. The modes and the stiffness are kept as at 0 K, so a real crystal's coefficient usually rises further when hot.", "At 300 K the coefficient is the mean Grüneisen parameter, 0.44, times the heat capacity, 1.12 J/(K cm³), over three times the bulk modulus, 38.0 GPa by Reuss's bound, all at the volume that zero-point motion gives at 0 K. The first two multiply to the thermal pressure coefficient, by which the pressure rises at fixed volume: 0.49 MPa/K.", "The lowest third of the modes, at 45 cm⁻¹ on average, have a Grüneisen parameter of −1.24, and add −4.2 × 10⁻⁶/K to the mean coefficient. For the middle third (133 cm⁻¹) those are 1.12 and 3.7, and for the highest (179 cm⁻¹) 1.51 and 4.8.", "Modes with a negative Grüneisen parameter, which stiffen as the crystal swells, take 4.3 × 10⁻⁶/K from the mean coefficient, which is 50% of what the rest adds. They lie at 43 cm⁻¹ on average.", "Zero-point motion changes the static crystal's volume by +0.27%, and warming to 300 K by a further +0.19%. That takes the bulk modulus from the static crystal's 38.4 GPa to 37.7. The heat capacity at 300 K is 24.1 J/(K·mol of atoms) at constant volume, and 24.2 at constant pressure."]}, "run_times": {"this_calculation": ["The learned potential PET-MAD, relaxation (2 atoms): 15 s on 4 vCPUs (AMD EPYC).", "The learned potential PET-MAD, relaxation, and quasi-harmonic phonons in supercells (2-atom unit cell): 36 s on 4 vCPUs (AMD EPYC).", "Together these used 3.4 vCPU-minutes."]}}